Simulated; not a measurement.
{"formula": "Sr3GeO5", "space_group": "P4/ncc", "property": "point defect", "of": {"defect": "Ni on Ge's site"}, "method": {"name": "r²SCAN supercell at one k-point, searched from several starting structures in PBEsol, corrected for its size, and set against HSE06's band edges", "program": "VASP 6.6.1, with our DFT code for the band edges and the permittivity, and pydefect 0.10.1 for the correction", "known_error": "Twenty-nine levels of Ti to Cu, nearly all in tetrahedral semiconductors, were 0.2 eV from measured ones on average, but both in gaps of over 3.5 eV were 0.8 too high; formation energies were 0.5 eV off for Schottky and Frenkel pairs, nearly all in halides, and a like calculation of neutral oxygen vacancies was 0.8 eV off."}, "notes": ["Charges from +2 to −4 were calculated, in a supercell of 72 atoms whose images lie 10.0 Å apart. There, at one mean-value k-point, away from Γ, VASP relaxed 36 defect structures with PBEsol, and then, with r²SCAN, the best at each charge that the defect held. A relaxation stops, often at its first step in the second functional, once it is predicted to gain under 4 meV more in the first or 8 meV in the second, and that gain is counted. One that runs out of steps may have up to 50 meV left. The size correction (after Kumagai and Oba) uses a static permittivity of 11.0 to 14.0 by axis.", "The remaining notes are on the crystal's structure and ground state.", "The gap in r²SCAN is typically 20 to 30% too narrow, by our tests."], "caution": "Some of these results are doubtful; see the notes after them.", "values": {"host_band_gap_eV": 4.62, "stable_charges": [0, -1, -2, -3], "further_charges_may_be_stable": true, "transition_levels": [{"charges": "0/-1", "above_valence_band_eV": 1.13, "below_conduction_band_eV": 3.49}, {"charges": "-1/-2", "above_valence_band_eV": 3.02, "below_conduction_band_eV": 1.61}, {"charges": "-2/-3", "above_valence_band_eV": 4.62, "below_conduction_band_eV": 0.0}], "formation_energy_with_fermi_level_at_valence_band_top_eV": {"0": 0.96, "-1": 2.09, "-2": 5.11, "-3": 9.73, "-4": 15.16}, "formation_energy_with_fermi_level_in_mid_gap_eV": -0.22, "growth_for_these_energies": {"favours_the_defect": "most", "chemical_potentials_from_elements_at_0_K_eV": {"Ni": -1.62, "Ge": -5.12}, "in_equilibrium_with": ["the phases into which the crystal would decompose, in its place", "O₂ gas at 1000 K and 1 bar", "solid SrO from the Materials Project", "solid Sr₂GeO₄ from the Materials Project", "solid Sr₉Ni₇O₂₁ from the Materials Project"]}, "unpaired_electrons": {"0": null, "-1": 3, "-2": 2, "-3": 1}, "capture_of_a_carrier": {"charge_before": -2, "captures": "hole", "zero_phonon_line_eV": 3.02, "relaxation_energy_eV": 1.1, "mean_phonon_energy_meV": 55, "huang_rhys_factor": 20.1, "classical_barrier_to_nonradiative_capture_eV": 0.83, "emission_peak_if_radiative_eV": 1.91, "emission_width_at_300_K_eV": 0.65}}, "structure": {"origin_choice": 2, "cell": {"a": 7.074, "c": 11.116}, "sites": [["Sr", "4c", 0.25, 0.25, 0.0114], ["Sr", "8f", 0.0558, 0.9442, 0.25], ["Ge", "4b", 0.75, 0.25, 0], ["O", "4c", 0.25, 0.25, 0.2921], ["O", "16g", 0.0755, 0.663, 0.4023]], "relaxed_in": "r²SCAN", "starting_structure": "a calculated one from the Alexandria database"}, "ground_state": {"method": "r²SCAN", "program": "our DFT code", "energy_above_hull_meV_per_atom": 6, "magnetic_order": "none"}, "notes_on_the_results": {"notes": ["Aligned by the mean electrostatic potential, HSE06's valence-band top lies 0.75 eV below r²SCAN's, and its conduction-band bottom 0.21 eV above r²SCAN's, whose gap is 3.67 eV with the supercell's settings. Unless it is said below, a deep level stays put while those edges move, so its depth changes by that edge's shift.", "At a charge of −2, with two unpaired electrons and 76% of the atoms' spin on one Ni, it has 4 O at 1.90 Å, where Ge had 4 O at 1.76 Å. At a charge of −3, with one unpaired electron and 84% of the atoms' spin on one Ni, it has 3 O at 1.84 to 1.96 Å, where Ge had 4 O at 1.76 Å (of which 1 O is now 2.26 Å away), and lies 0.4 Å off the site. At a charge of −1, with three unpaired electrons and 66% of the atoms' spin on one Ni, it has 4 O at 1.83 Å, where Ge had 4 O at 1.76 Å. At a charge of 0, with two unpaired electrons and 62% of the atoms' spin on one Ni, it has 4 O at 1.77 Å, where Ge had 4 O at 1.76 Å. At a charge of +1, with one unpaired electron and 50% of the atoms' spin on one Ni, it has 4 O at 1.77 Å, where Ge had 4 O at 1.76 Å.", "These energies put the crystal 6 meV per atom above its competing phases of other formulas, which is within the functional's error, so it is taken as level with them, which narrows the chemical potentials' range or fixes them.", "At a charge of −2 the defect can capture a hole from the valence-band top, which frees 3.02 eV. The atoms then move, by 3.4 amu^½ Å in mass-weighted distance, and give 1.10 eV to phonons, so the emission peaks at 1.91 eV. Of that relaxation, 0.41 eV is the correction for the cell's size, mostly for the ions' polarisation beyond it. The motion and its forces are only those within the cell. By the forces that set off that motion, the phonons' mean energy is 55 meV, and so the Huang–Rhys factor is 20. That makes the band 0.58 eV wide at half its height in the cold, and 0.65 eV at 300 K. The two states' parabolas cross 0.83 eV up, which is the classical barrier to capture without light. Any error in HSE06's gap passes into these energies. Stiff modes rule the phonons' mean energy, so the Huang–Rhys factor is a lower bound. This isn't the light of a transition within Ni's own d or f shells, which wasn't calculated. The hole is taken from its band's edge, though by this method it first traps itself in this crystal, by 0.84 eV, which would lower the zero-phonon line by as much. In our tests in GaN, this method's emission peaks were 0.15 to 0.9 eV too low.", "At a charge of 0 at least one starting structure didn't settle, or rearranged the whole cell, and is left out. Where Ni has a partly filled d or f shell, its levels are less sure, since r²SCAN misplaces such a shell. The spin isn't settled, since with four unpaired electrons the charge of 0 lies only about 0.03 eV higher than with two. That near the conduction-band bottom, and at so high a charge, (−2/−3) may not lie in the gap at all, given the error of the correction for the cell's size.", "At a charge of +1, but for the move of the valence-band top to HSE06's, holes are bound hardly more deeply than in the perfect crystal, if at all, and may lie on the host. So that charge isn't counted. Whether a charge more positive than 0 is stable isn't known, since that turns on an energy that this method can't give.", "These numbers aren't settled, and are only for information. With the Fermi level at the valence-band top, the formation energy came out at 0.55 eV at a charge of +2 and 0.45 eV at +1. Counted from the valence-band top, the runs put the level (+1/0) at 0.51 eV.", "O₂ is taken as no richer than at 1000 K and 1 bar, and all else is at 0 K. With the Fermi level less than 2.53 eV below the conduction-band bottom its energy is below zero, so it would form until it had pushed the Fermi level back.", "At a charge of −4, where it isn't stable, the last carriers may be the band's own, which only so small a cell holds near the defect. The size correction reaches 2.2 eV, so the energy at a charge of −4 is less sure. The level (−2/−3) lies inside r²SCAN's own conduction band, and would leave the gap if it moved with that edge to HSE06's. By this method, the last electron at a charge of −3 is bound hardly more deeply, if at all, than one that traps itself in the perfect crystal, which gains 0.43 eV with its self-interaction avoided. So it may belong or pass to the host, and that charge may not be stable. Only the nearest neighbours are listed, so longer bonds may be left out. HSE06 often makes so wide a gap too narrow, by a few tenths of an eV or, in the widest, by over 2 eV, so levels may lie further from one edge or both than is given, and one just inside the true gap may be missed. The edges' error also passes into the formation energies of charged states, and of those with a shallow or localised carrier."]}, "run_times": {"this_property": ["Our DFT code, r²SCAN single point (36 atoms, 16 k-points): 12 s on 4 vCPUs (Intel Xeon).", "Our DFT code, HSE06 single point with band energies (36 atoms, 18 k-points, bands at 1 k-point): 2.5 min on 16 vCPUs (Intel Xeon).", "Our DFT code, r²SCAN single point with band energies (36 atoms, 32 k-points, bands at 4 k-points): 21 s on 4 vCPUs (Intel Xeon).", "Our DFT code, r²SCAN DFPT Γ-point phonons, permittivity and Born charges with their ground state (36 atoms, 16 k-points, further k-points of its own for the field's response): 1.8 min on 16 vCPUs (AMD EPYC).", "pydefect, finite-size charge corrections, 41 runs: 1 to 3 s each on 4 vCPUs, summing to 84 s.", "Its runs, timed or not, include those on the perfect crystal, and any on an element, but not those behind its hull of competing phases."]}}